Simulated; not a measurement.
{"formula": "Ba3Sc2ZrO9", "space_group": "P-3m1", "property": "magnetic moments under pressure", "method": {"name": "r²SCAN, from cells of slightly less and more volume with the shape and atoms relaxed, at 0 K", "program": "dft", "known_error": "In our tests of r²SCAN on three strongly magnetic metals, the net moment's fall with pressure was within 12% of the measured one in two of them, but three times too small in YFe₂, and in 29 crystals whose d ln m/d ln V was 1 or more, another meta-GGA found no magnetic order in half, and typically differed by a factor of two in the rest."}, "notes": ["The remaining notes are on the crystal's structure and ground state.", "r²SCAN can give a metal moments that are too large, or that the real one lacks, and can choose the wrong order."], "caution": "The crystal's structure or ground state is in some doubt; see the notes after the results.", "structure": {"cell": {"a": 5.922, "c": 7.27}, "sites": [["Ba", "1a", 0, 0, 0], ["Ba", "2d", "1/3", "2/3", 0.33], ["Sc", "2d", "1/3", "2/3", 0.83], ["Zr", "1b", 0, 0, 0.5], ["O", "3e", 0.5, 0, 0], ["O", "6i", 0.1661, 0.8339, 0.6666]], "relaxed_in": "r²SCAN", "starting_structure": "a calculated one from the Alexandria database"}, "values": {"log_moment_slope_with_log_volume": 0.33, "hydrostatic_bulk_modulus_GPa": 136}, "ground_state": {"method": "r²SCAN", "program": "dft", "energy_above_hull_meV_per_atom": 67, "magnetic_order": "ferromagnetic"}, "notes_on_the_results": {"notes": ["With 2% less and more volume (steps of 0.02 in ln V), and the shape and atoms relaxed, in the same magnetic order, the pressure changes by +2.84 and −2.61 GPa, which is a bulk modulus of 136 GPa. Each 1% of volume changes a by 0.33% and c by 0.34%.", "The integral of the spin density's size, which is 0.16 μB per atom, changes by −0.66% when squeezed and by +0.66% when stretched, so d ln m/d ln V is 0.33. The net moment doesn't change.", "The remaining notes are on the crystal's structure and ground state.", "The ground state's Fermi level lies about 0.4 eV below a gap of about 4.1 eV, with 2 holes between them for every 15 atoms. The crystal's carriers and moments are those of holes in its anions' p bands. A functional without exact exchange spreads such holes too far, and so can a hybrid on the same symmetric structure. A real crystal would probably trap them, on single anions or in bonds between two, and not be a magnetic metal."]}, "run_times": {"this_property": ["r²SCAN relaxation in a fixed cell, 5 runs (15 atoms, 525 k-points, spin-polarised): from 23 s (2 steps) to 33 s (4 steps) on 16 vCPUs (AMD EPYC), summing to 2.2 min."]}}